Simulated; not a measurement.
{"material": "amorphous SiO₂/largely crystalline HfO₂ with an oxide layer of 50% In and 50% Li, at 3.6×10¹⁴ cations/cm²", "family": "thinner and thicker dipole layers between amorphous silica and largely crystalline hafnia", "design": {"dopant": "Li", "codopant": "In", "share": 50, "cations": 4}, "added_cations_1e14_per_cm2": {"In": 1.81, "Li": 1.81}, "method": "Learned potentials made this structure. NEP89 quenched the two films, and PET-MAD relaxed them, and then, with every mass set to 25 u, melted the middle of the stack at 5000 K, held it at 3200 K for 4.5 ps, cooled it to 1400 K in 9 ps and then to 100 K, and relaxed it. r²SCAN at 500 eV (PAW, Γ point, dipole correction) then relaxed it for up to 12 steps, towards 0.12 eV/Å. Atoms tagged 0 stayed where the potentials put them, and those tagged 2 moved as one body. The undoped stacks' and crystalline oxides' values were calculated beforehand in the DFT code, with the same PAW files. A threshold shift is the vacuum step of a blank, which is the same stack with a layer of HfO₂, less this stack's. The blank's layer has as many cations as this one. What HSE06 adds to the blank is taken from a blank with eight. No cell was tested for whether bonds still join the silica to the hafnia.", "check_against_measurements": "At this dose the method failed its check. With La, Al and Y, mean shifts from the blank were 0.165 V off, where predicting no shift gives 0.166, though the three came out in the measured order. From the stack with no layer, which wasn't the check's zero, they were 0.05 V off. The measured values were interpolated or scaled from other doses, and the other elements and quantities are unchecked at this one. No measured shift was compared for In. No measured shift was compared for Li.", "limits": "There is no silicon channel, gate metal or fixed charge, and the layer was put at the interface by hand. The potentials have no explicit long-range electrostatics. PET-MAD's energies favour large dipoles more than r²SCAN's do, so it probably exaggerates differences between layers. The slab's free faces can set its gap. The melt's height is fixed by an assumed volume for each oxide, which the added thickness mostly repeats.", "note": "This is one small glass. Its step scatters from glass to glass by 0.6 to 1.2 V, depending on the layer, so only the mean of many is a prediction. A state's shares are as the DFT code divides it among the atoms, and another division would give other shares.", "zero_of_the_shifts": "The blank only adds HfO₂ to HfO₂, which should shift nothing, yet its vacuum step lies 0.21 ± 0.05 V from that of the stack with no layer, for an unknown cause. So the zero of these shifts is unsure by about that much, and those from the blank were mostly more negative than the measured ones.", "threshold_shift_of_all_cells_V": {"mean": -0.477, "standard_error": 0.083, "cells": 128, "mean_from_the_stack_with_no_layer": -0.264}, "r2SCAN": {"vacuum_step_hafnia_less_silica_eV": 0.105, "slab_gap_eV": 2.346, "highest_filled_state_shares": {"Si": 0.0, "O": 0.94, "Hf": 0.06, "In": 0.0, "Li": 0.0}, "lowest_empty_state_shares": {"Si": 0.04, "O": 0.53, "Hf": 0.09, "In": 0.34, "Li": 0.01}, "threshold_shift_V": -2.044, "largest_force_left_eV_per_angstrom": 0.086, "dopants": {"In": {"effective_coordination_number": 4.26, "oxygen_bond_angstrom": 2.1, "share_of_its_oxygens_on_Si": 0.5, "share_of_its_oxygens_on_Hf": 0.5}, "Li": {"effective_coordination_number": 3.29, "oxygen_bond_angstrom": 1.936, "share_of_its_oxygens_on_Si": 0.86, "share_of_its_oxygens_on_Hf": 0.57}}, "Si_O_Si_bridges": 42, "oxygens_on_one_Si": 11, "O_O_bonds": 0}, "structure_from_the_learned_potentials": {"cell_angstrom": [10.5, 10.5, 27.0], "elements": "Si O O Si O O O O O O O O O O Si O O O O Si O Si O Si O O O Si O O Si O Si Si O O O O O Si O O Si Si Si Si Si O O O O O O Si Si O O O Si Si Si Si O O O O O O Si Si O O O O O Hf O O Hf Hf O O O Hf Hf O Hf O Hf O O Hf O O O O O O O O O O Hf Hf O Hf O Hf Hf Hf O O Hf O O O O O O O O Hf O O O O O O Hf O O Hf O Hf Hf O Hf O Hf Hf Hf O O O In In O O O O Li Li", "tags": "01100000110010110111111101010010011001101110101111100110110000110000011012222112121222122211122222122121112111112111221112112121122211112221212211111111", "positions_angstrom": [[5.218, 5.362, 7.819], [0.196, 10.342, 11.597], [8.158, 3.622, 9.084], [4.324, 3.213, 5.93], [1.137, 1.319, 5.746], [6.629, 0.207, 5.949], [0.399, 10.289, 7.9], [4.559, 6.758, 7.26], [3.189, 3.006, 9.935], [10.377, 1.925, 12.846], [2.836, 3.386, 5.289], [2.194, 7.564, 6.476], [0.9, 8.451, 9.891], [7.838, 1.337, 8.066], [2.1, 2.207, 9.071], [9.807, 7.848, 12.014], [4.456, 1.588, 6.059], [9.154, 9.248, 9.741], [6.466, 5.092, 11.889], [6.897, 5.566, 13.434], [5.616, 5.484, 9.359], [3.894, 10.236, 9.062], [2.742, 0.793, 8.705], [6.091, 1.819, 11.974], [0.028, 6.51, 5.328], [6.773, 4.481, 14.595], [10.154, 7.907, 7.481], [10.243, 8.933, 10.972], [5.563, 3.87, 5.054], [4.366, 4.037, 7.353], [10.389, 1.399, 11.257], [4.326, 9.26, 6.108], [7.028, 4.199, 5.756], [8.546, 5.096, 8.64], [3.361, 6.327, 13.625], [3.38, 8.829, 8.472], [7.637, 2.713, 5.964], [4.94, 7.191, 11.404], [3.995, 10.088, 10.667], [1.472, 2.885, 6.025], [3.873, 5.007, 11.224], [4.357, 5.439, 15.926], [4.555, 7.268, 12.996], [0.607, 7.782, 6.158], [3.468, 3.48, 11.467], [0.201, 0.11, 6.279], [3.006, 6.078, 15.22], [4.749, 2.721, 12.1], [8.379, 6.165, 13.284], [7.312, 2.229, 12.911], [2.598, 7.559, 15.711], [1.792, 2.91, 7.616], [9.182, 0.542, 5.968], [5.286, 5.678, 10.929], [7.837, 2.063, 9.511], [9.522, 5.233, 7.378], [6.469, 1.899, 10.358], [0.873, 2.035, 10.14], [10.381, 8.952, 8.714], [7.81, 1.194, 6.464], [5.103, 0.162, 6.501], [3.623, 8.076, 7.047], [8.489, 6.231, 9.656], [8.952, 1.572, 10.564], [5.194, 0.178, 8.108], [0.514, 9.245, 5.444], [6.644, 5.122, 7.051], [0.252, 3.848, 5.552], [9.777, 5.136, 5.79], [4.097, 10.212, 12.293], [2.256, 3.437, 12.496], [8.309, 4.967, 5.068], [0.246, 2.066, 17.764], [5.484, 8.607, 20.121], [5.486, 5.888, 19.936], [1.988, 7.142, 21.518], [1.987, 5.889, 19.936], [3.896, 7.478, 18.223], [8.982, 6.168, 17.767], [5.482, 1.887, 21.51], [7.262, 7.338, 18.109], [3.733, 0.594, 21.874], [2.026, 9.938, 16.36], [7.234, 9.725, 20.407], [0.235, 4.48, 20.424], [1.982, 3.362, 20.128], [0.247, 3.732, 16.551], [7.231, 3.034, 21.944], [8.981, 1.887, 21.512], [8.984, 3.365, 20.131], [7.339, 2.065, 17.782], [3.648, 3.602, 16.633], [7.247, 10.087, 18.306], [7.234, 8.289, 21.94], [1.978, 0.639, 19.923], [8.988, 5.893, 19.943], [8.981, 0.64, 19.924], [1.986, 8.609, 20.12], [1.958, 2.349, 15.836], [0.232, 3.034, 21.946], [5.483, 0.636, 19.922], [3.984, 4.628, 18.268], [3.734, 4.477, 20.417], [1.957, 0.842, 17.823], [8.65, 7.56, 15.917], [5.342, 6.226, 17.817], [3.736, 8.291, 21.939], [0.219, 8.826, 16.551], [7.359, 3.587, 16.276], [7.181, 8.801, 16.721], [7.099, 4.788, 17.9], [0.256, 10.074, 18.28], [5.485, 7.141, 21.519], [5.411, 2.724, 16.297], [9.112, 4.826, 16.171], [5.545, 7.696, 16.283], [7.231, 0.592, 21.879], [3.738, 5.846, 21.891], [5.496, 10.2, 16.395], [9.018, 10.054, 16.393], [0.054, 4.648, 18.236], [3.735, 9.725, 20.403], [1.934, 4.888, 15.68], [3.73, 10.134, 18.315], [7.235, 5.846, 21.897], [2.819, 0.377, 13.015], [8.985, 8.612, 20.129], [8.108, 9.692, 13.84], [9.012, 0.93, 17.836], [5.485, 3.361, 20.125], [0.242, 5.846, 21.9], [1.981, 1.887, 21.511], [9.022, 2.298, 15.747], [5.487, 1.086, 17.823], [3.873, 8.784, 16.803], [0.058, 7.326, 17.731], [0.236, 9.727, 20.405], [0.23, 0.592, 21.88], [8.987, 7.144, 21.525], [9.058, 8.003, 13.93], [7.234, 4.479, 20.422], [3.596, 2.043, 17.947], [3.732, 3.035, 21.94], [0.239, 8.29, 21.939], [8.633, 1.144, 13.995], [1.843, 1.967, 13.78], [0.332, 8.563, 14.547], [5.929, 6.866, 13.744], [4.049, 8.796, 13.162], [5.562, 0.357, 12.484], [2.144, 8.923, 14.146], [8.822, 6.324, 11.428]]}, "structure_after_r2SCAN": {"cell_angstrom": [10.5, 10.5, 27.0], "elements": "Si O O Si O O O O O O O O O O Si O O O O Si O Si O Si O O O Si O O Si O Si Si O O O O O Si O O Si Si Si Si Si O O O O O O Si Si O O O Si Si Si Si O O O O O O Si Si O O O O O Hf O O Hf Hf O O O Hf Hf O Hf O Hf O O Hf O O O O O O O O O O Hf Hf O Hf O Hf Hf Hf O O Hf O O O O O O O O Hf O O O O O O Hf O O Hf O Hf Hf O Hf O Hf Hf Hf O O O In In O O O O Li Li", "tags": "01100000110010110111111101010010011001101110101111100110110000110000011012222112121222122211122222122121112111112111221112112121122211112221212211111111", "positions_angstrom": [[5.218, 5.362, 7.819], [0.384, 10.473, 11.498], [8.278, 3.622, 9.075], [4.324, 3.213, 5.93], [1.137, 1.319, 5.746], [6.629, 0.207, 5.949], [0.399, 10.289, 7.9], [4.559, 6.758, 7.26], [3.226, 3.023, 9.933], [10.386, 2.087, 12.773], [2.836, 3.386, 5.289], [2.194, 7.564, 6.476], [1.003, 8.501, 9.816], [7.838, 1.337, 8.066], [2.116, 2.249, 9.072], [10.149, 7.98, 12.088], [4.456, 1.588, 6.059], [9.233, 9.238, 9.82], [6.366, 5.483, 11.806], [6.822, 6.084, 13.271], [5.684, 5.603, 9.319], [3.872, 10.272, 9.024], [2.706, 0.816, 8.673], [6.115, 2.195, 11.954], [0.028, 6.51, 5.328], [6.665, 5.029, 14.437], [10.154, 7.907, 7.481], [10.45, 9.022, 10.966], [5.563, 3.87, 5.054], [4.366, 4.037, 7.353], [10.415, 1.497, 11.219], [4.326, 9.26, 6.108], [7.028, 4.199, 5.756], [8.749, 5.088, 8.757], [3.267, 6.789, 13.4], [3.38, 8.829, 8.472], [7.637, 2.713, 5.964], [4.793, 7.494, 11.182], [4.043, 10.294, 10.613], [1.472, 2.885, 6.025], [3.761, 5.259, 10.974], [4.341, 6.22, 15.714], [4.476, 7.694, 12.773], [0.607, 7.782, 6.158], [3.454, 3.736, 11.382], [0.201, 0.11, 6.279], [2.966, 6.789, 15.02], [4.801, 3.142, 12.056], [8.311, 6.66, 13.168], [7.34, 2.623, 12.873], [2.596, 8.307, 15.398], [1.792, 2.91, 7.616], [9.182, 0.542, 5.968], [5.184, 5.961, 10.814], [7.863, 2.092, 9.502], [9.522, 5.233, 7.378], [6.486, 2.123, 10.337], [0.838, 2.194, 10.084], [10.381, 8.952, 8.714], [7.81, 1.194, 6.464], [5.103, 0.162, 6.501], [3.623, 8.076, 7.047], [8.836, 6.186, 9.808], [8.95, 1.529, 10.551], [5.194, 0.178, 8.108], [0.514, 9.245, 5.444], [6.644, 5.122, 7.051], [0.252, 3.848, 5.552], [9.777, 5.136, 5.79], [4.098, 10.612, 12.2], [2.234, 3.746, 12.399], [8.309, 4.967, 5.068], [0.234, 2.912, 17.597], [5.47, 9.494, 19.861], [5.471, 6.775, 19.676], [1.973, 8.03, 21.258], [1.972, 6.776, 19.676], [3.883, 8.328, 17.917], [8.971, 7.0, 17.533], [5.468, 2.774, 21.25], [7.224, 8.184, 17.849], [3.718, 1.481, 21.614], [1.99, 10.753, 16.056], [7.219, 10.612, 20.147], [0.22, 5.367, 20.164], [1.967, 4.249, 19.868], [0.214, 4.531, 16.346], [7.217, 3.922, 21.684], [8.967, 2.774, 21.252], [8.97, 4.253, 19.871], [7.315, 2.887, 17.634], [3.642, 4.39, 16.459], [7.27, 10.905, 18.008], [7.219, 9.176, 21.68], [1.963, 1.526, 19.663], [8.974, 6.781, 19.682], [8.967, 1.527, 19.663], [1.972, 9.496, 19.86], [1.96, 3.063, 15.692], [0.218, 3.921, 21.686], [5.468, 1.524, 19.662], [3.99, 5.478, 18.038], [3.72, 5.364, 20.157], [1.942, 1.672, 17.564], [8.666, 8.322, 15.755], [5.332, 7.07, 17.567], [3.722, 9.178, 21.679], [0.197, 9.638, 16.304], [7.368, 4.349, 16.141], [7.144, 9.606, 16.44], [7.099, 5.631, 17.697], [0.204, 10.916, 17.987], [5.471, 8.028, 21.259], [5.392, 3.495, 16.151], [9.081, 5.619, 15.94], [5.531, 8.505, 15.98], [7.217, 1.48, 21.619], [3.723, 6.733, 21.631], [5.489, 11.022, 16.12], [8.994, 10.935, 16.009], [0.028, 5.508, 17.986], [3.721, 10.613, 20.143], [1.902, 5.629, 15.526], [3.709, 10.965, 18.01], [7.221, 6.733, 21.637], [2.812, 0.818, 12.858], [8.971, 9.499, 19.869], [8.0, 10.122, 13.613], [9.0, 1.771, 17.58], [5.47, 4.248, 19.865], [0.228, 6.734, 21.64], [1.967, 2.774, 21.251], [9.011, 3.058, 15.619], [5.449, 1.899, 17.58], [3.855, 9.601, 16.486], [0.058, 8.161, 17.5], [0.222, 10.615, 20.145], [0.215, 1.48, 21.62], [8.973, 8.031, 21.265], [9.032, 8.512, 13.773], [7.22, 5.367, 20.162], [3.565, 2.887, 17.792], [3.718, 3.922, 21.68], [0.225, 9.177, 21.678], [8.632, 1.56, 14.031], [1.812, 2.336, 13.753], [0.251, 9.329, 14.325], [5.865, 7.388, 13.52], [4.003, 9.208, 13.018], [5.541, 0.755, 12.454], [2.055, 9.491, 13.833], [9.225, 6.417, 11.554]]}, "run_times": ["melt and quench of 2 cells with the learned potential PET-MAD, 64 runs (152 atoms): 3,425 to 6,943 s each on 4 vCPUs (AMD EPYC, Intel Xeon).", "r²SCAN relaxation, 128 runs (152 atoms): 103 to 882 s each on 16 vCPUs (AMD EPYC, Intel Xeon).", "HSE06 single point, 4 runs (152 atoms): 341 to 690 s each on 16 vCPUs (AMD EPYC, Intel Xeon)."]}